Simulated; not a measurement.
{"formula": "C15H14F2N2Si", "space_group": "P-1", "property": "effective masses", "method": {"name": "r²SCAN+rVV10 without spin–orbit coupling or phonons, as the bare bands' conductivity masses, averaged over each edge's carriers at 300 K", "program": "The DFT code and BoltzTraP2 26.3.1"}, "notes": ["A carrier's mass is the harmonic mean over directions.", "The distance to the next band is the least at one k-point, among the states within 0.1 eV of the edge.", "A density-of-states mass gives the effective density of states at 300 K, and can lie under the conductivity mass where a band isn't parabolic.", "Values are capped at 50 mₑ. A heavier mass is only rough, and the interpolation's noise can make it far too light."], "caution": "The crystal's structure or ground state is in some doubt; see the notes after the results.", "values": {"electron_mass_mₑ": 11, "electron_masses_by_direction_mₑ": {"at 11° from a": 5.1, "at 14° from c": 14, "at 2° from the normal to the ac plane": "over 50"}, "electron_density_of_states_mass_mₑ": 8.2, "effective_density_of_conduction_states_at_300_K_per_cm3": 5.9e+20, "conduction_bottom_at": "Γ", "distance_to_the_next_conduction_band_eV": 0.12, "hole_mass_mₑ": 15, "hole_masses_by_direction_mₑ": {"at 5° from a": 9.3, "at 8° from [01−1]": 14, "at 16° from [011]": 44}, "hole_density_of_states_mass_mₑ": 12, "effective_density_of_valence_states_at_300_K_per_cm3": 1e+21, "valence_top_at": "Γ", "distance_to_the_next_valence_band_eV": 0.0}, "structure": {"cell": {"a": 7.034, "b": 9.514, "c": 10.282, "alpha": 75, "beta": 87.83, "gamma": 75.61}, "sites": [["N", "2i", 0.2105, 0.1278, 0.4514], ["N", "2i", 0.2622, 0.9868, 0.4942], ["H", "2i", 0.0889, 0.0654, 0.9066], ["H", "2i", 0.0988, 0.4125, 0.3286], ["H", "2i", 0.118, 0.528, 0.0879], ["H", "2i", 0.1789, 0.7924, 1.0134], ["H", "2i", 0.2533, 0.367, 0.9318], ["H", "2i", 0.3123, 0.6125, 0.8772], ["H", "2i", 0.2808, 0.4864, 0.6984], ["H", "2i", 0.3053, 0.4108, 0.4791], ["H", "2i", 0.3489, 0.7078, 0.6294], ["H", "2i", 0.3164, 0.7388, 0.2717], ["H", "2i", 0.3566, 0.9768, 0.2655], ["H", "2i", 0.3748, 0.0943, 0.0215], ["H", "2i", 0.4059, 0.5927, 0.1799], ["H", "2i", 0.4644, 0.237, 0.5576], ["Si", "2i", 0.1205, 0.2456, 0.6195], ["C", "2i", 0.1442, 0.9876, 0.8454], ["C", "2i", 0.1644, 0.0428, 0.708], ["C", "2i", 0.1613, 0.3428, 0.2622], ["C", "2i", 0.172, 0.4075, 0.1257], ["C", "2i", 0.1958, 0.8333, 0.9059], ["C", "2i", 0.227, 0.1873, 0.3125], ["C", "2i", 0.2388, 0.9378, 0.6332], ["C", "2i", 0.2472, 0.3182, 0.039], ["C", "2i", 0.2704, 0.732, 0.8294], ["C", "2i", 0.2921, 0.7838, 0.6919], ["C", "2i", 0.3049, 0.0969, 0.2254], ["C", "2i", 0.3146, 0.1631, 0.0897], ["C", "2i", 0.3405, 0.3251, 0.5752], ["C", "2i", 0.3942, 0.394, 0.6785], ["C", "2i", 0.435, 0.649, 0.2535], ["F", "2i", 0.0367, 0.3151, 0.747], ["F", "2i", 0.0728, 0.672, 0.4761]], "relaxed_in": "r²SCAN+rVV10", "starting_structure": "a measured one from the Crystallography Open Database"}, "ground_state": {"method": "r²SCAN+rVV10", "program": "dft", "energy_above_hull_meV_per_atom": 262, "magnetic_order": "none"}, "notes_on_the_results": {"notes": ["Electrons, whose edge lies at Γ: 5.13 mₑ at 11° from a, 14.4 at 14° from c and 170 at 2° from the normal to the ac plane, with a harmonic mean of 11.1. Their density-of-states mass, with all bands and valleys, is 8.23 mₑ. At the edge's own wavevector, the next band lies 0.36 eV higher. Among the states within 0.1 eV of the edge, that vertical distance falls to about 0.12 eV.", "The remaining notes are on the crystal's structure and ground state.", "Its volume ends 6% smaller than in the measured structure from which it began. The calculation leaves out thermal and zero-point expansion.", "In our tests on crystals of molecules, so narrow a gap in r²SCAN+rVV10 was typically 25 to 40% narrower than HSE06's, which may itself be too narrow."], "on_the_method": {"known_error": "We have no test on crystals of molecules or on bands as narrow as its electrons' and holes', whose masses depend strongly on the functional, and whose real carriers often hop as small polarons."}}, "run_times": {"this_property": ["r²SCAN+rVV10 single point with band energies, 5 runs (68 atoms, 18 k-points): from 22 s (bands at 42 k-points) to 66 s (bands at 320 k-points) on 16 vCPUs, summing to 3.9 min.", "BoltzTraP2, band interpolation and Boltzmann transport (68 atoms, 6 bands, 374 irreducible k-points): 4 s on 4 vCPUs (Intel Xeon).", "Together these used 62 vCPU-minutes."]}}